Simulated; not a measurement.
{"formula": "NbCr2B4", "space_group": "Immm", "property": "electric field gradients and quadrupole couplings", "method": {"name": "r²SCAN", "program": "dft", "known_error": "In our tests on 74 crystals, none a known magnet or with a U, 83 quadrupole couplings lay typically 10% from the measured ones, but small ones can be far off, and in four salts with nearly degenerate d orbitals Fe's Mössbauer splittings were mostly 1.6 to 3 times too large."}, "notes": ["The gradients are for atoms at rest. Vzz is the tensor's principal value of largest size. A coupling is the size of eQVzz/h, for the isotope's tabulated quadrupole moment Q (Stone, IAEA, INDC(NDS)-0833, 2021). A site's number counts its element's sites in the structure's order.", "The gradients are those of the magnetic state, whose order, uneven filling of the orbitals or slight distortion can give a site a gradient or an asymmetry that the structure's symmetry forbids. Where it makes a site's atoms differ, the largest is given. An NQR line leaves out the hyperfine field of that order, which would split it.", "The remaining notes are on the crystal's structure and ground state.", "r²SCAN puts the magnetic metals Cr, Fe and Co too low in energy beside many of their compounds, so one that has been made can seem unstable, most of all where that element is among its competing phases.", "r²SCAN can give a metal moments that are too large, or that the real one lacks, and can choose the wrong order."], "caution": "Some of these results are doubtful; see the notes after them.", "values": {"sites": {"Nb": {"Vzz_1e21_V_per_m2": -3.83, "asymmetry": 0.96, "isotope": "93Nb", "quadrupole_coupling_size_MHz": 29.6, "highest_NQR_line_MHz": 4.54}, "Cr": {"Vzz_1e21_V_per_m2": -2.17, "asymmetry": 0.41, "isotope": "53Cr", "quadrupole_coupling_size_MHz": 7.86, "highest_NQR_line_MHz": 4.04}, "B1": {"Vzz_1e21_V_per_m2": 0.27, "asymmetry": 0.53, "Vzz_axis": "along c (towards a neighbouring B)", "isotope": "11B", "quadrupole_coupling_size_MHz": 0.264, "highest_NQR_line_MHz": 0.138}, "B2": {"Vzz_1e21_V_per_m2": 0.12, "asymmetry": 1.0, "isotope": "11B", "quadrupole_coupling_size_MHz": 0.115, "highest_NQR_line_MHz": 0.067}}}, "structure": {"cell": {"a": 3.019, "b": 3.167, "c": 13.182}, "sites": [["Nb", "2a", 0, 0, 0], ["Cr", "4j", 0.5, 0, 0.187], ["B", "4i", 0, 0, 0.4292], ["B", "4j", 0.5, 0, 0.3572]], "relaxed_in": "r²SCAN", "starting_structure": "a calculated one from the Alexandria database"}, "ground_state": {"method": "r²SCAN", "program": "dft", "energy_above_hull_meV_per_atom": 14, "magnetic_order": "antiferromagnetic"}, "notes_on_the_results": {"notes": ["By Löwdin's projections, B1's p orbital along the axis of Vzz holds 0.83 electrons, and the two across it 0.89 each on average; B2's p orbital along the axis of Vzz holds 0.88 electrons, and the two across it 0.89 each on average. These counts move charge from anions to cations, so they compare only between sites with like neighbours, and to about 0.03 electron. In our tests an imbalance of under 0.2 electron followed the gradient poorly.", "At Nb and Cr, a coarser mesh of k-points may change the gradient by up to a quarter, or by 0.04 × 10²¹ V/m² where it is small.", "Where the asymmetry is near 1, Vzz's sign and axis say little.", "The remaining notes are on the crystal's structure and ground state.", "In its magnetic order, a distortion strains the crystal by up to 0.3%, which is averaged out in the structure that is given."]}, "run_times": {"this_property": ["r²SCAN single point with electric field gradients, 2 runs (14 atoms, spin-polarised): 36 s (756 k-points) and 48 s (1,470 k-points) on 16 vCPUs (AMD EPYC).", "r²SCAN single point (14 atoms, 800 k-points, spin-polarised): 36 s on 16 vCPUs (AMD EPYC).", "Together these used 32 vCPU-minutes."]}}